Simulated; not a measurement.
{"formula": "C15H10ClNO2", "space_group": "P-1", "property": "orbital make-up of the electronic states", "method": {"name": "r²SCAN+rVV10, with Löwdin's projections of the states", "program": "our DFT code", "known_error": "In our tests on 61 crystals, our DFT code and VASP agreed within 0.05 eV on a centre and 1 point on a share nine times in ten, but another choice of orbitals often changes a share by 10 to 60% of itself, and typically moves a centre by 0.1 eV, or by 0.3 for an early metal's d and 0.7 for a metal's p."}, "notes": ["Our DFT code projects the states on free atoms' orbitals, made orthogonal by Löwdin's method, and our own script averages over energy, so counts and shares are approximate.", "A shell's centre is the mean energy of the middle 80% of its filled states, over all its element's atoms, and its marks are the means around their 10% and 90% points. Its count includes its share of the bonds, so a formally empty shell has one too.", "Energies are from the valence-band top, and states are counted down to −12 eV. A shell may have gaps between its marks, so its centre is a mean and needn't be a level. Weight in a distant band can pull a mark far out, and the centre too.", "The shares of the highest filled and the lowest empty state are means over any states that are degenerate with them. Those within 0.3 eV can differ, since a flatter band nearby can outweigh that state.", "The rest of the states lies in shells that aren't named, such as most elements' outer s, or in no orbital, as between the atoms."], "caution": "Some of these results are doubtful; see the notes after them.", "values": {"filled_shells": {"C 2p": {"electrons_per_atom": 2.7, "centre_eV": -4.86, "lower_mark_eV": -9.3, "upper_mark_eV": -0.8}, "H 1s": {"electrons_per_atom": 0.7, "centre_eV": -5.6, "lower_mark_eV": -9.7, "upper_mark_eV": -2.7}, "O 2p": {"electrons_per_atom": 4.6, "centre_eV": -3.81, "lower_mark_eV": -7.0, "upper_mark_eV": -0.5}, "N 2p": {"electrons_per_atom": 3.3, "centre_eV": -5.64, "lower_mark_eV": -10.7, "upper_mark_eV": -0.3}, "Cl 3p": {"electrons_per_atom": 5.0, "centre_eV": -3.48, "lower_mark_eV": -6.8, "upper_mark_eV": -1.8}}, "shares_within_0.3_eV_of_the_valence_band_top_percent": {"C 2p": 67, "N 2p": 17, "O 2p": 13, "H 1s": 1, "Cl 3p": 1, "the rest": 1}, "shares_within_0.3_eV_of_the_conduction_band_bottom_percent": {"C 2p": 62, "O 2p": 32, "N 2p": 1, "Cl 3p": 1, "the rest": 3}, "shares_of_the_highest_filled_state_percent": {"C 2p": 68, "N 2p": 19, "O 2p": 10, "H 1s": 1, "Cl 3p": 1, "the rest": 1}, "shares_of_the_lowest_empty_state_percent": {"C 2p": 62, "O 2p": 33, "N 2p": 2, "the rest": 3}}, "structure": {"cell": {"a": 7.033, "b": 7.362, "c": 11.754, "alpha": 80.87, "beta": 85.05, "gamma": 80.78}, "sites": [["C", "2i", 0.0191, 0.1396, 0.112], ["C", "2i", 0.0559, 0.4361, 0.1618], ["C", "2i", 0.1336, 0.2531, 0.1503], ["C", "2i", 0.1332, 0.4948, 0.8654], ["C", "2i", 0.1699, 0.7916, 0.915], ["C", "2i", 0.2197, 0.0671, 0.5541], ["C", "2i", 0.227, 0.8814, 0.604], ["C", "2i", 0.2463, 0.6083, 0.9039], ["C", "2i", 0.2608, 0.1254, 0.4368], ["C", "2i", 0.2799, 0.7442, 0.534], ["C", "2i", 0.3136, 0.9856, 0.3696], ["C", "2i", 0.3243, 0.7968, 0.4173], ["C", "2i", 0.342, 0.1811, 0.1732], ["C", "2i", 0.384, 0.6885, 0.3244], ["C", "2i", 0.4095, 0.8345, 0.2147], ["H", "2i", 0.0779, -0.0033, 0.1029], ["H", "2i", 0.1462, 0.5251, 0.1896], ["H", "2i", 0.1925, 0.3513, 0.8592], ["H", "2i", 0.1923, 0.8462, 0.6954], ["H", "2i", 0.2572, 0.8805, 0.9455], ["H", "2i", 0.2548, 0.2715, 0.4026], ["H", "2i", 0.2873, 0.5987, 0.5699], ["H", "2i", 0.3928, 0.5521, 0.9255], ["H", "2i", 0.4068, 0.2821, 0.2098], ["H", "2i", 0.4236, 0.1542, 0.0927], ["O", "2i", 0.4076, 0.5219, 0.3231], ["O", "2i", 0.4556, 0.8025, 0.1172], ["N", "2i", 0.3645, 0.0051, 0.2508], ["Cl", "2i", 0.1572, 0.237, 0.6432]], "relaxed_in": "r²SCAN+rVV10", "starting_structure": "a measured one from the Crystallography Open Database"}, "ground_state": {"method": "r²SCAN+rVV10", "program": "our DFT code", "energy_above_hull_meV_per_atom": 270, "magnetic_order": "none"}, "notes_on_the_results": {"notes": ["What a shell has below the lowest energy that is counted, as in the 2s bands of N, O and F, is left out, so its count can be short. That limit may run through a band here, so the marks and centres of N 2p may depend on it.", "The remaining notes are on the crystal's structure and ground state.", "Its volume ends 7% smaller than in the measured structure from which it began. The calculation leaves out thermal and zero-point expansion.", "In our tests on crystals of molecules, so narrow a gap in r²SCAN+rVV10 was typically 25 to 40% narrower than HSE06's, which may itself be too narrow."]}, "run_times": {"this_property": ["Our DFT code, r²SCAN+rVV10 single point with density of states (58 atoms, 48 k-points, 320-point k-mesh for the density of states): 4.1 min on 16 vCPUs (Intel Xeon)."]}}